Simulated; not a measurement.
{"formula": "HgCd2Se3", "space_group": "Cc", "property": "phonon spectrum", "method": {"name": "harmonic phonons by finite displacements in r²SCAN+rVV10", "program": "The DFT code for the forces and phonopy 4.13 for the dynamical matrices, with our own scripts for the force constants, their interpolation and the sums", "known_error": "In our tests of r²SCAN on insulators without moments, the highest optical frequency at Γ, without any longitudinal shift, was typically 1.3% from the measured one (91 crystals) and the entropy at 298 K 1.2% (62), with nine in ten within about 6 and 4%, but one soft polar mode was 30% too low. Those tests had phonopy's usual interpolation, and not this one, which hasn't been tested against measurement. It's least sure for the softest sound waves, which it can make too stiff or too soft, and so for the displacements, above all in layers, chains or molecules."}, "notes": ["The force constants are from frozen waves at 6 distinct wavevectors, on a superlattice that is at least 14 Å across.", "The LO–TO splitting is from Born charges and ε∞ found by perturbation theory with r²SCAN.", "The optical frequencies at Γ are without the shift of the longitudinal modes.", "The sums over the modes are given whether or not the crystal survives to each temperature, and leave out anharmonicity and thermal expansion.", "An instability between the calculated wavevectors could be missed, as could a weak one to a uniform strain.", "The Debye temperature is that of a Debye spectrum with the same mean frequency, and can lie far from the usual one, which rests on the sound waves.", "Wavevectors q are in the reciprocal axes of the conventional cell. After ≡ comes the shortest equivalent one.", "The values leave out spin–orbit coupling.", "The remaining notes are on the crystal's structure and ground state.", "With spin–orbit coupling a gap in r²SCAN+rVV10 is usually too narrow, so it needn't be nearer the real one than the gap without."], "caution": "The crystal's structure or ground state is in some doubt; see the notes after the results.", "structure": {"cell": {"a": 7.488, "b": 12.97, "c": 7.495, "beta": 109.52}, "sites": [["Hg", "4a", 0, 0.0839, 0], ["Cd", "4a", 0.0005, 0.25, 0.5007], ["Cd", "4a", 0.4986, 0.083, 0.5007], ["Se", "4a", 0.3732, 0.4159, 0.1234], ["Se", "4a", 0.3744, 0.2486, 0.627], ["Se", "4a", 0.3773, 0.0836, 0.127]], "relaxed_in": "r²SCAN+rVV10", "starting_structure": "a calculated one from the Alexandria database"}, "values": {"has_imaginary_modes": false, "highest_frequency_cm-1": 199, "optical_frequencies_at_gamma_cm-1": [21, 22, 29, 29, 34, 39, 44, 46, 51, 52, 104, 108, 114, 114, 119, 148, 152, 154, 161, 162, 169, 170, 171, 173, 173, 178, 181, 182, 186, 191, 192, 193, 193], "highest_longitudinal_frequency_at_gamma_cm-1": 199, "frequencies_at_zone_boundary_cm-1": {"q = (1, 0, 0) ≡ (0, 1, 0)": [19, 21, 24, 24, 25, 28, 31, 35, 42, 42, 50, 51, 75, 80, 106, 109, 117, 127, 151, 157, 159, 162, 166, 169, 173, 175, 175, 178, 178, 183, 184, 186, 192, 192, 193, 193], "q = (1/2, 1/2, 1/2)": [20, 21, 23, 25, 29, 31, 34, 38, 39, 41, 44, 47, 85, 91, 99, 106, 114, 125, 157, 158, 158, 162, 166, 169, 174, 176, 177, 177, 180, 182, 184, 186, 189, 191, 191, 192], "q = (0, 0, 1/2)": [20, 20, 22, 22, 28, 28, 39, 39, 45, 45, 50, 50, 79, 79, 110, 110, 116, 116, 156, 156, 159, 159, 167, 167, 171, 171, 173, 173, 182, 182, 190, 190, 192, 192, 195, 195], "q = (1/2, 1/2, 0)": [21, 26, 27, 27, 30, 32, 38, 40, 42, 46, 49, 53, 76, 85, 103, 109, 113, 116, 152, 158, 162, 163, 166, 171, 172, 175, 176, 177, 179, 182, 187, 188, 191, 192, 192, 193], "q = (1, 0, 1/2) ≡ (0, 1, 1/2)": [23, 23, 28, 28, 33, 33, 38, 38, 44, 44, 49, 49, 91, 91, 102, 102, 110, 110, 158, 158, 164, 164, 166, 166, 176, 176, 180, 180, 180, 180, 187, 187, 190, 190, 191, 191]}, "dispersion_cm-1": {"(ζ, 0, 0)": {"ζ = 0": [0, 0, 0, 21, 22, 29, 29, 34, 39, 44, 46, 51, 52, 104, 109, 114, 115, 119, 149, 152, 161, 162, 169, 170, 171, 173, 173, 175, 181, 182, 186, 188, 191, 193, 193, 198], "ζ = 1/2*": [19, 22, 25, 27, 30, 33, 36, 38, 40, 48, 50, 52, 77, 94, 97, 108, 115, 117, 152, 157, 163, 164, 168, 168, 172, 173, 177, 178, 179, 182, 187, 187, 191, 192, 192, 194], "ζ = 1": [19, 21, 24, 24, 25, 28, 31, 35, 42, 42, 50, 51, 75, 80, 106, 109, 117, 127, 151, 157, 159, 162, 166, 169, 173, 175, 175, 178, 178, 183, 184, 186, 192, 192, 193, 193]}, "(0, ζ, 0)": {"ζ = 0": [0, 0, 0, 21, 22, 29, 29, 34, 39, 45, 46, 51, 52, 104, 108, 114, 114, 119, 149, 154, 161, 162, 165, 169, 170, 173, 173, 178, 180, 181, 186, 188, 191, 192, 193, 198], "ζ = 1/2*": [14, 22, 23, 27, 29, 31, 32, 34, 38, 43, 45, 48, 51, 99, 105, 110, 119, 124, 150, 157, 160, 162, 166, 168, 171, 172, 177, 178, 180, 182, 188, 188, 189, 191, 192, 196], "ζ = 1": [19, 21, 24, 24, 25, 28, 31, 35, 42, 42, 50, 51, 75, 80, 106, 109, 117, 127, 151, 157, 159, 162, 166, 169, 173, 175, 175, 178, 178, 183, 184, 186, 192, 192, 193, 193]}, "(0, 0, ζ)": {"ζ = 0": [0, 0, 0, 21, 23, 29, 30, 34, 39, 44, 46, 51, 52, 104, 108, 114, 114, 119, 152, 154, 161, 161, 166, 169, 171, 171, 173, 173, 181, 182, 186, 191, 191, 193, 193, 197], "ζ = 1/4*": [13, 14, 22, 23, 28, 28, 37, 38, 44, 46, 48, 48, 50, 99, 109, 114, 114, 115, 154, 155, 160, 161, 167, 168, 171, 171, 172, 173, 181, 182, 189, 191, 192, 192, 193, 196], "ζ = 1/2": [20, 20, 22, 22, 28, 28, 39, 39, 45, 45, 50, 50, 79, 79, 110, 110, 116, 116, 156, 156, 159, 159, 167, 167, 171, 171, 173, 173, 182, 182, 190, 190, 192, 192, 195, 195]}}, "density_of_states": {"bin_width_cm-1": 10, "percent_of_modes": [0, 1, 12, 10, 9, 2, 1, 1, 1, 3, 5, 5, 1, 0, 0, 6, 10, 13, 12, 9]}, "mean_frequency_cm-1": 116, "mean_frequency_by_element_cm-1": {"Hg": 58, "Cd": 99, "Se": 148}, "debye_temperature_of_the_mean_frequency_K": 223, "widest_gap_cm-1": 22, "branch_groups": [{"branches": 18, "range_cm-1": [0, 127], "kinetic_energy_percent": {"Cd": 47, "Hg": 30, "Se": 23}}, {"branches": 18, "range_cm-1": [149, 199], "kinetic_energy_percent": {"Se": 77, "Cd": 19}}], "zero_point_energy_meV_per_atom": 21.6, "vibrational_free_energy_meV_per_atom": {"50 K": 19, "100 K": 11, "200 K": -20, "298 K": -62, "600 K": -235, "1000 K": -525}, "vibrational_entropy_J_per_K_mol_atoms": {"50 K": 10.7, "100 K": 21.5, "200 K": 36.4, "298 K": 45.9, "600 K": 63.0, "1000 K": 75.7}, "isochoric_heat_capacity_J_per_K_mol_atoms": {"50 K": 11.9, "100 K": 19.1, "200 K": 23.2, "298 K": 24.1, "600 K": 24.7, "1000 K": 24.9}, "isochoric_specific_heat_at_298_K_J_per_g_K": 0.218, "mean_on_site_force_constant_N_per_m": {"Hg": 68, "Cd": 88, "Se": 115}, "rms_displacement_along_one_axis_at_298_K_Å": {"Hg": 0.198, "Cd": 0.158, "Se": 0.141}, "rms_displacement_along_one_axis_at_0_K_Å": {"Hg": 0.049, "Cd": 0.049, "Se": 0.047}, "rms_displacement_by_axis_at_298_K_Å": {"Hg": {"a": 0.195, "b": 0.198, "c": 0.199}, "Cd": {"a": 0.159, "b": 0.156, "c": 0.159}, "Se": {"a": 0.141, "b": 0.14, "c": 0.143}}}, "ground_state": {"method": "r²SCAN+rVV10", "program": "dft", "energy_above_hull_meV_per_atom": 12, "magnetic_order": "none"}, "notes_on_the_results": {"notes": ["For the interpolation, each force constant, apart from the dipoles' part, which is summed by Ewald's method, is shared among its pair's periodic images, with weights that fall as the seventh power of their distance, and the shares are then adjusted to meet Born and Huang's conditions of rotational invariance and zero stress. That leaves the modes at the superlattice's own wavevectors as they were calculated.", "The zone's boundary is listed only where a wave doubles the cell. The softest mode there has 74% of its kinetic energy on Hg and 20% on Se. Hg moves furthest.", "The dispersion's lines are in the reciprocal axes of the conventional cell, and run from Γ up to the wave that doubles the primitive cell. A point with * is interpolated, which is least sure for the lowest branches, and can make a real mode imaginary, or an imaginary one real. At ζ = 0 the longitudinal modes have their shift for that direction.", "The remaining notes are on the crystal's structure and ground state.", "In r²SCAN+rVV10, a gap as narrow as this crystal's is often half the real one, or less."]}, "run_times": {"this_property": ["r²SCAN+rVV10 single point, 163 runs: from 26 s (12 atoms, 192 k-points) to 2.2 min (24 atoms, 96 k-points) on 16 vCPUs, summing to 3.4 h.", "r²SCAN DFPT permittivity and Born charges with their ground state (12 atoms, 5×5×5 k-mesh, further k-points of its own for the field's response): 3.6 min on 16 vCPUs (AMD EPYC).", "phonopy, phonon spectrum and thermal properties from given force constants (12 atoms): 4 s on 4 vCPUs (AMD EPYC).", "phonopy, phonon spectrum and thermal properties from given force constants (12 atoms): 16 s on 1 vCPU (Intel Xeon).", "phonopy, phonon density of states from given force constants (12 atoms): 5 s on 1 vCPU (Intel Xeon).", "phonopy, phonon dispersion from given force constants (12 atoms): 1 s on 1 vCPU (Intel Xeon).", "Together these used 55 vCPU-hours."]}}